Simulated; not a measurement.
{"formula": "AlSnSe", "space_group": "R-3m", "property": "Seebeck coefficient against doping and temperature", "of": {"carriers": "holes"}, "method": {"name": "Boltzmann equation at a constant relaxation time, on r²SCAN's bands with spin–orbit coupling and without rVV10", "program": "The DFT code and BoltzTraP2 26.3.1", "known_error": "In our tests on six undoped semimetals at 300 K, it had the wrong sign in four, and missed the measured coefficients by 9 to 177 μV/K. In later tests with the DFT code on ScAs and WSi₂, whose bands overlap by over 1 eV, it had the right signs, and missed their small coefficients by up to 7 μV/K. Our only test on a doped crystal whose bands overlap by over 0.1 eV in r²SCAN was Cu₃SbSe₄, which is really a semiconductor, and there it missed measured coefficients by up to 340 μV/K. Our checks add no k-points between the lines that a note describes, so a value can occasionally be off by several times what they show, above all where many bands cross near an edge, as in a supercell."}, "notes": ["Each mass is that of one parabolic band with as many holes and the same conductivity or Seebeck coefficient. Those are of the holes alone, and count the undoped crystal's own among them.", "While one sign of carrier conducts, the coefficient depends on how the relaxation time changes with energy, and not on its length. The second set of values has scattering in proportion to the density of states, which in doped crystals missed measurements by more, nearly always falling short, and sometimes had the wrong sign. Among undoped semimetals it had the measured sign in CoSi, NbP, NbAs, TaAs and ScAs, but on r²SCAN's bands not in Fe₂VAl.", "Doping only moves the Fermi level in the static crystal's bands, which is crude at 10²¹ per cm³. Phonon drag and polarons are left out, and whether the crystal can be so doped or so heated isn't calculated."], "caution": "Some of these results are doubtful; see the notes after them.", "values": {"net_doping_per_cm3": [1e+18, 1e+19, 1e+20, 1e+21], "seebeck_coefficient_microvolt_per_K": {"300 K": [2, 3, 5, 5], "600 K": [-21, -20, -17, 12], "900 K": [-36, -35, -31, 16]}, "seebeck_coefficient_with_scattering_by_density_of_states_microvolt_per_K": {"300 K": [38, 39, 45, 18], "600 K": [43, 44, 47, 31], "900 K": [47, 47, 49, 42]}, "seebeck_coefficient_by_axis_microvolt_per_K": {"a": {"300 K": [5, 5, 8, 5], "600 K": [-17, -17, -13, 12], "900 K": [-31, -31, -27, 18]}, "c": {"300 K": [-27, -27, -33, 9], "600 K": [-72, -72, -73, -2], "900 K": [-108, -108, -107, -33]}}, "conductivity_over_relaxation_time_1e18_per_ohm_m_s": {"300 K": [57, 57, 58, 56], "600 K": [63, 62, 62, 60], "900 K": [68, 67, 66, 64]}, "conductivity_over_relaxation_time_by_axis_1e18_per_ohm_m_s": {"a": {"300 K": [80, 80, 82, 82], "600 K": [88, 88, 87, 87], "900 K": [95, 95, 94, 93]}, "c": {"300 K": [12, 12, 12, 3.7], "600 K": [12, 12, 11, 4.9], "900 K": [12, 12, 11, 6.0]}}, "undoped_seebeck_coefficient_microvolt_per_K": {"300 K": 2, "600 K": -21, "900 K": -36}, "undoped_seebeck_coefficient_with_scattering_by_density_of_states_microvolt_per_K": {"300 K": 38, "600 K": 43, "900 K": 47}, "undoped_seebeck_coefficient_by_axis_microvolt_per_K": {"a": {"300 K": 5, "600 K": -17, "900 K": -31}, "c": {"300 K": -27, "600 K": -72, "900 K": -108}}, "undoped_conductivity_over_relaxation_time_1e18_per_ohm_m_s": {"300 K": 57, "600 K": 63, "900 K": 68}, "undoped_conductivity_over_relaxation_time_by_axis_1e18_per_ohm_m_s": {"a": {"300 K": 80, "600 K": 88, "900 K": 95}, "c": {"300 K": 12, "600 K": 12, "900 K": 12}}, "undoped_carriers_of_each_sign_per_cm3": {"300 K": 2.6e+20, "600 K": 3.2e+20, "900 K": 4.1e+20}, "fermi_level_below_the_valence_band_top_eV": {"300 K": [0.14, 0.14, 0.15, 0.36], "600 K": [0.15, 0.15, 0.16, 0.36], "900 K": [0.16, 0.16, 0.18, 0.38]}, "conductivity_mass_in_electron_masses": {"300 K": [0.18, 0.18, 0.19, 0.5], "600 K": [0.23, 0.23, 0.24, 0.48], "900 K": [0.29, 0.29, 0.3, 0.48]}, "seebeck_mass_in_electron_masses": {"300 K": [0.8, 0.8, 0.75, null], "600 K": [0.58, 0.58, 0.54, 0.29], "900 K": [0.51, 0.5, 0.48, 0.39]}, "highest_power_factor_over_relaxation_time_1e10_W_per_m_K2_s": {"300 K": 0.23, "600 K": 0.86, "900 K": 1.7}, "doping_at_that_power_factor_per_cm3": {"300 K": 2e+20, "600 K": 1e+21, "900 K": 1e+21}, "seebeck_coefficient_at_that_power_factor_microvolt_per_K": {"300 K": 6, "600 K": 12, "900 K": 16}, "overlap_of_these_bands_eV": 0.22}, "structure": {"cell": {"a": 4.075, "c": 35.16}, "sites": [["Al", "6c", 0, 0, 0.2602], ["Sn", "6c", 0, 0, 0.1855], ["Se", "6c", 0, 0, 0.3795]], "relaxed_in": "r²SCAN+rVV10", "starting_structure": "a guess, made by putting other elements into a structure that a learned potential had relaxed, and scaling its cell"}, "ground_state": {"method": "r²SCAN+rVV10", "program": "dft", "energy_above_hull_meV_per_atom": 169, "magnetic_order": "none"}, "notes_on_the_results": {"notes": ["The undoped crystal's own electrons and holes change the coefficient by 10 μV/K or more up to 10²⁰ per cm³ at 300 K, up to 10²⁰ at 600 K and up to 10²¹ at 900 K, and the second set's often at heavier doping and lower temperature too. Those values, of which some even have their sign reversed, hang on the overlap, and on giving electrons and holes the same relaxation time. r²SCAN can close a real gap. HSE06 gives these bands no gap.", "The bands have an overlap of 0.22 eV, against an overlap of 0.40 eV without spin–orbit coupling. A narrow gap or an overlap can change much with the method, and these results with it.", "Within 0.3 eV of their top, the valence bands have maxima at a point near k = (0, 0.1, 0.04) (6 valleys) and at a point near k = (0, 0, 0.33) (2 valleys). Here k is in the reciprocal axes of the conventional cell. Valleys with a barrier of under 15 meV between them count as one. Where two bands cross, the interpolation can make the crossing look like a valley.", "The sums count the calculated bands' states within 1.2 eV of the band edges, with BoltzTraP2's limit on the Fermi function's argument (fd._FD_XMAX) set to 60. For the second set, our script finds the mean squared velocity at each energy in bins of 0.005 meV, on up to eight randomly shifted k-meshes.", "BoltzTraP2 interpolated the bands from 2,073 k-points that symmetry leaves distinct, and misses further points near the edges by about 1 meV. The crystal's lattice planes lie up to 11.7 Å apart, so each k-point near a band edge was put on a line of 16 across the zone, at right angles to those planes. As a check, the sums were repeated with lines of half as many, and with a Fourier series that is smoother from one line to the next, and on a coarser mesh of the interpolated bands, each time with other random shifts. That changes the given tables of Seebeck coefficients and conductivities by 4% or less, with a coefficient's size taken as at least 86 μV/K and at most 500. Any that it changes by over 5%, or doesn't give, is null, as is an axis's coefficient wherever its conductivity is. So is any mass or power factor that rests on one, or itself changes by over 10%, or whose best doping isn't settled.", "If the real crystal has a gap, even HSE06 may leave it too narrow or closed, since the structure was relaxed without one, which can move the bonds that set it.", "The undoped values hang on the overlap, and the coefficient above all on the assumption that electrons and holes have the same relaxation time. At 600 and 900 K the two sets disagree even in its sign, so the bands alone don't settle it.", "The values without an axis are for grains of all orientations side by side. It can conduct under 5% as well along c as it does at best, so the coefficient there is of little use, and a few carriers of the other sign can set it.", "The highest power factor is sought among the dopings of 10¹⁷ to 10²¹ per cm³ that give the coefficient the carriers' own sign, and leave the Fermi level within 0.5 eV of the overlap. At 600 and 900 K it is still rising at one of those limits. At 300, 600 and 900 K its coefficient is under 100 μV/K in size, so the carriers' own conduction of heat would leave a poor thermoelectric.", "The remaining notes are on the crystal's structure and ground state.", "The crystal's relaxation moved far from the starting structure."]}, "run_times": {"this_property": ["r²SCAN single point, 2 runs (6 atoms): 5 s (64 k-points) and 14 s (675 k-points) on 4 vCPUs (Intel Xeon).", "r²SCAN single point with band energies, 3 runs (6 atoms, 338 k-points): from 10 s (bands at 28 k-points) to 23 s (bands at 140 k-points) on 4 vCPUs (Intel Xeon), summing to 45 s.", "r²SCAN single point with band energies (6 atoms, 338 k-points, bands at 497 k-points): 9 s on 16 vCPUs (AMD EPYC).", "r²SCAN+SOC single point with band energies, 4 runs (6 atoms, 392 k-points): from 9 s (bands at 153 k-points) to 33 s (bands at 254 k-points) on 16 vCPUs, summing to 74 s.", "r²SCAN+SOC single point with band energies, 6 runs (6 atoms, 392 k-points): from 2.6 min (bands at 234 k-points) to 6.1 min (bands at 233 k-points) on 4 vCPUs (Intel Xeon), summing to 22 min.", "BoltzTraP2, band interpolation and Boltzmann transport, 4 runs (6 atoms, 5 bands): from 71 s to 2.4 min (both of those: 2,073 irreducible k-points) on 4 vCPUs (AMD EPYC), summing to 7.0 min.", "BoltzTraP2, band interpolation and search for valleys (6 atoms, 5 bands, 677 irreducible k-points): 31 s on 4 vCPUs (Intel Xeon).", "Together these used 2.4 vCPU-hours."]}}